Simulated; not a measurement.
{"formula": "BP", "space_group": "F-43m", "property": "the optical frequencies, with the atoms that move in each", "method": {"name": "lattice dynamics at Γ, starting from the crystal as relaxed in rVV10", "program": "VASP 6.6.1", "run_in": "rVV10", "as_run": ["VASP calculated the vibrations at Γ from displacements in rVV10, for the relaxed crystal."], "in_general": "The harmonic frequencies at the zone centre of the primitive cell are calculated in the ground state's own method and magnetic order, for a metal or an insulator. They leave out the longitudinal shift, anharmonicity and the rest of the zone, so they can't show that a crystal is stable. Against 15 or more crystals' measurements, r²SCAN's and HSE06's highest frequency was typically 2 or 3% off, more if soft. Our DFT code gives the force constants, or VASP the forces on displaced atoms, from which our own scripts take them. The scripts impose the crystal's symmetry and the acoustic sum rule, and find the modes."}, "notes": ["VASP calculated the vibrations at Γ from displacements in rVV10, for the relaxed crystal."], "structure": {"cell": {"a": 4.566}, "sites": [["B", "4a", 0, 0, 0], ["P", "4c", 0.25, 0.25, 0.25]], "relaxed_in": "rVV10", "starting_structure": "a measured one from the Crystallography Open Database"}, "values": {"lowest_optical_vibration_at_Γ_in_cm⁻¹": 792, "highest_vibration_at_Γ_without_the_longitudinal_shift_in_cm⁻¹": 792}, "notes_on_the_results": {"notes": ["Optical vibrations at Γ in cm⁻¹: 792 (×3). Its kinetic energy is 74% B and 26% P. In a polar crystal these are the transverse frequencies.", "Each element's frequency in cm⁻¹, if one of its atoms moved in every primitive cell, all in step, with the other atoms held, as a root mean square over sites and directions: B 682 and P 403. That leaves out the forces between an atom and its own copies, the nearest 3.2 Å away, so an atom that moved alone could be far faster. The root mean square of all the frequencies at Γ, with the three acoustic ones as zero, is 560 cm⁻¹."]}, "run_times": {"this_calculation": ["VASP, rVV10 forces in one displaced cell for Γ phonons, 2 runs (2 atoms, 7×7×7 k-mesh): 8 to 20 s each on 16 vCPUs (AMD EPYC)."]}}